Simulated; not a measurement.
{"formula": "Fe6GaGe", "space_group": "P-6m2", "property": "plasma frequency and Fermi velocity", "method": {"name": "r²SCAN", "program": "The DFT code and BoltzTraP2 26.3.1", "known_error": "In our tests on 28 metals, its plasma frequencies missed the measured ones by 13% in the median and were mostly too high, most of all in the magnets Fe and FeSn, at 1.7 and 2.6 times the measured."}, "notes": ["BoltzTraP2 interpolated the bands from 444 irreducible k-points. The sums over the Fermi surface are at 300 K, without spin–orbit coupling. The plasma frequency is Drude's, unscreened. All electrons are taken to have one mean free path λ, which isn't calculated. Correlations that make electrons heavier are left out.", "These are the figures of the magnetic order that is given, and can change much with that order.", "The remaining notes are on the crystal's structure and ground state.", "r²SCAN puts the magnetic metals Cr, Fe and Co too low in energy beside many of their compounds, so one that has been made can seem unstable, most of all where that element is among its competing phases.", "r²SCAN can give a metal moments that are too large, or that the real one lacks, and can choose the wrong order."], "values": {"plasma_frequency_eV": 4.51, "rms_fermi_velocity_1e5_m_per_s": 4.29, "resistivity_times_mean_free_path_1e-16_ohm_m2": 12.1, "lowest_plasma_frequency_eV": 4.01, "highest_plasma_frequency_eV": 5.36, "resistivity_times_mean_free_path_along_best_axis_1e-16_ohm_m2": 9.32, "resistivity_times_mean_free_path_along_worst_axis_1e-16_ohm_m2": 14.3, "spin_polarisation_of_current_percent": 65}, "structure": {"cell": {"a": 5.164, "c": 4.22}, "sites": [["Fe", "3j", 0.5062, 0.4938, 0], ["Fe", "3k", 0.8269, 0.1731, 0.5], ["Ga", "1a", 0, 0, 0], ["Ge", "1d", "1/3", "2/3", 0.5]], "relaxed_in": "r²SCAN", "starting_structure": "a calculated one from the Alexandria database"}, "ground_state": {"method": "r²SCAN", "program": "dft", "energy_above_hull_meV_per_atom": 37, "magnetic_order": "ferromagnetic"}, "notes_on_the_results": {"notes": ["The plasma frequency is 4.01 eV in the ab plane and 5.36 along c, with a root mean square of 4.51.", "The resistivity times λ is 14.3 × 10⁻¹⁶ Ω m² in the ab plane and 9.32 along c, with a harmonic mean of 12.1.", "The mean plasma frequency is 4.09 eV for the majority spin and 1.90 eV for the minority spin, which add in squares. In these sums the two spins have 0.20 and 0.32 states per eV and atom, with root-mean-square velocities of 6.26 and 2.30 × 10⁵ m/s. With one relaxation time, the current's spin polarisation is 65%, in favour of the majority spin.", "The remaining notes are on the crystal's structure and ground state.", "The crystal lies 37 meV per atom above another structure of this formula, one built by analogy with a form of Ni₆AlGe, in space group P4/mmm."]}, "run_times": {"this_property": ["r²SCAN single point with band energies, 5 runs (8 atoms, 1,200 k-points, spin-polarised): from 19 s (bands at 72 k-points) to 36 s (bands at 320 k-points) on 16 vCPUs (AMD EPYC), summing to 2.4 min.", "BoltzTraP2, band interpolation and Boltzmann transport, 3 runs (8 atoms): from 22 s (12 bands, 72 irreducible k-points) to 30 s (13 bands, 444 irreducible k-points) on 4 vCPUs (AMD EPYC), summing to 74 s.", "Together these used 43 vCPU-minutes."]}}